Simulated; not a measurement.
{"formula": "ScRhO3", "space_group": "P2_1/c", "property": "spin–orbit splittings at the band edges", "method": {"name": "r²SCAN with spin–orbit coupling", "program": "dft", "known_error": "In our tests on 11 semiconductors with no atom heavier than tellurium, r²SCAN's split-off energies were typically 5% under the measured ones (in Carrier and Wei, arXiv:cond-mat/0403409), while its gaps are usually too narrow, and its spin splittings have had only one test against measurement (Sakano et al., arXiv:1205.3005)."}, "notes": ["The bands, and so the gap, were made self-consistent with spin–orbit coupling, with no atom moved.", "The crystal has an inversion, which with time reversal keeps every level twofold, so no band's spins are split.", "Coordinates of k are in the reciprocal axes of the conventional cell.", "The remaining notes are on the crystal's structure and ground state.", "In our tests on compounds of Rh, Ir, Pd, Pt or Au with oxygen or a halogen, the gap in r²SCAN was typically 30 to 50% narrower than HSE06's, which may itself be too wide."], "structure": {"cell": {"a": 7.466, "b": 7.45, "c": 10.293, "beta": 133.11}, "sites": [["Sc", "4e", 0.0639, 0.2342, 0.2891], ["Sc", "4e", 0.432, 0.7409, 0.7252], ["Rh", "2a", 0, 0, 0], ["Rh", "2b", 0.5, 0, 0], ["Rh", "2c", 0, 0, 0.5], ["Rh", "2d", 0.5, 0, 0.5], ["O", "4e", 0.0734, 0.7483, 0.9643], ["O", "4e", 0.1471, 0.5452, 0.7535], ["O", "4e", 0.2139, 0.5985, 0.2535], ["O", "4e", 0.2923, 0.1009, 0.5456], ["O", "4e", 0.3484, 0.0361, 0.1081], ["O", "4e", 0.4251, 0.25, 0.3899]], "relaxed_in": "r²SCAN", "starting_structure": "a calculated one from the Materials Project"}, "values": {"r²SCAN_gap_without_the_coupling_eV": 1.53, "r²SCAN_gap_with_the_coupling_eV": 1.52, "valence_top_at": "Γ", "conduction_bottom_at": "near k = (0.25, 0, −0.25)", "valence_spin_splitting_meV": 0, "valence_spin_splitting_coefficient_α_eV_Å": 0, "conduction_spin_splitting_meV": 0, "conduction_spin_splitting_coefficient_α_eV_Å": 0}, "ground_state": {"method": "r²SCAN", "program": "dft", "energy_above_hull_meV_per_atom": 2, "magnetic_order": "none"}, "notes_on_the_results": {"notes": ["Without the coupling, neither edge is a threefold level that lies clear of the other bands, so no split-off energy is given.", "The remaining notes are on the crystal's structure and ground state.", "An estimate puts this formula's other structure higher. It rests on a stored DFT result in the DFT code's r²SCAN+rVV10, shifted by a fit to the scale of the DFT code's r²SCAN. Only the shift depends on a structure that a learned potential relaxed."]}, "run_times": {"this_property": ["r²SCAN+SOC single point with band energies (40 atoms, 3×3×3 k-mesh, with a search for the band edges over many further k-points): 46 s on 16 vCPUs (AMD EPYC)."]}}